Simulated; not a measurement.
{"material": "amorphous Ga₂₉As₂₁Ge₁₁Se₃₉", "nominal_atomic_percent": {"As": 21.0, "Ga": 29.0, "Ge": 11.0, "Se": 39.0}, "how_its_cells_were_made": "A learned potential (a NEP) cooled 6 melts of about 100 atoms (starting temperature 1200 K) at 0.7 K/ps, under 0.3 GPa, and another, PET-MAD, annealed them. VASP, in r²SCAN+rVV10 without spin, then relaxed each glass's atoms and volume at 0 K. The melts were cooled under a load, which was chosen to bring six trial glasses near their measured densities. So fast a quench leaves more disorder than a real glass has, and the composition may really crystallise or unmix.", "cell": "Number 6 of 6. One cell's values scatter about the glass's.", "atoms_in_the_cell": {"As": 21, "Ga": 29, "Ge": 11, "Se": 39}, "structure": {"method": "A learned potential's quench, last relaxed in r²SCAN+rVV10 by our DFT code.", "cubic_cell_side_angstrom": 13.497, "positions_angstrom": {"As": [[10.12, 9.19, 12.46], [0.6, 1.01, 12.22], [11.9, 9.0, 2.6], [4.7, 11.25, 1.52], [3.49, 1.66, 5.29], [3.71, 13.22, 11.37], [1.13, 3.21, 11.2], [5.65, 8.56, 3.95], [1.11, 5.63, 1.34], [5.57, 3.72, 5.46], [3.97, 5.22, 4.4], [10.34, 4.48, 8.44], [7.21, 5.66, 6.13], [11.3, 13.4, 5.63], [3.97, 13.34, 3.69], [3.7, 9.14, 2.52], [12.29, 8.09, 12.25], [2.15, 3.55, 4.54], [6.59, 3.12, 3.37], [11.43, 5.78, 12.29], [3.08, 11.76, 13.21]], "Ga": [[11.19, 10.29, 8.83], [6.91, 7.57, 0.38], [7.1, 10.54, 4.07], [11.33, 11.27, 12.58], [2.16, 1.59, 7.33], [11.45, 6.62, 8.12], [8.46, 12.41, 10.93], [4.76, 8.36, 6.27], [10.04, 0.24, 7.68], [2.08, 9.82, 4.22], [13.31, 13.41, 10.08], [13.31, 12.31, 6.41], [6.22, 0.86, 8.32], [4.89, 11.55, 10.13], [12.23, 3.07, 7.85], [5.05, 1.54, 2.24], [6.9, 4.63, 12.98], [7.7, 1.23, 4.4], [1.58, 3.31, 2.2], [10.52, 3.21, 4.31], [6.36, 7.19, 9.73], [10.18, 5.43, 0.88], [3.27, 4.15, 11.9], [12.19, 6.98, 3.84], [9.84, 9.06, 1.37], [4.43, 4.63, 8.32], [4.17, 7.66, 10.52], [0.71, 8.46, 6.87], [5.63, 0.98, 12.16]], "Ge": [[1.94, 9.7, 12.17], [12.34, 2.29, 0.0], [9.52, 4.66, 6.11], [11.96, 11.51, 3.06], [6.51, 10.03, 0.36], [13.4, 4.48, 12.99], [10.12, 2.27, 12.22], [8.52, 8.34, 6.68], [1.64, 0.05, 0.97], [0.17, 8.81, 0.84], [3.28, 5.8, 0.17]], "Se": [[9.87, 8.3, 9.01], [3.14, 9.81, 9.91], [2.92, 5.69, 9.93], [9.19, 11.72, 8.71], [5.53, 3.39, 11.49], [7.81, 6.6, 11.78], [1.39, 12.94, 8.22], [11.44, 1.32, 9.43], [3.51, 6.2, 6.61], [1.03, 3.6, 7.91], [4.17, 2.22, 8.74], [8.25, 10.91, 1.83], [5.52, 12.16, 7.93], [2.77, 9.84, 6.58], [6.18, 12.79, 4.69], [0.16, 7.19, 8.74], [7.45, 1.03, 10.44], [12.36, 2.08, 5.59], [0.96, 7.5, 4.63], [12.76, 11.08, 10.54], [5.51, 5.68, 1.28], [9.74, 1.28, 3.15], [6.61, 0.45, 0.72], [8.68, 7.01, 2.03], [3.26, 2.24, 0.74], [0.8, 11.9, 4.13], [8.7, 3.46, 0.62], [3.78, 8.04, 12.87], [9.82, 13.16, 12.77], [13.11, 11.45, 0.71], [8.11, 1.68, 6.91], [9.06, 10.43, 5.39], [13.12, 1.77, 2.21], [6.86, 5.07, 8.49], [6.4, 8.97, 8.0], [11.71, 4.81, 2.76], [12.33, 10.1, 6.69], [6.89, 10.55, 11.42], [10.77, 6.81, 5.73]]}}, "density": {"method": "The volume that VASP's r²SCAN+rVV10 gave after the learned potential's quench.", "known_error": "It was about 4% under the measured density in 32 chalcogenide glasses and films.", "g_per_cm3": 5.05}, "thermal_conductivity": {"method": "Calculated by the harmonic theory of Allen and Feldman, in r²SCAN+rVV10 without spin, by our plane-wave PAW DFT code. That relaxed the cell's atoms again at its volume, to 0.003 eV/Å, and found its force constants by perturbation theory, at 420 eV and Γ. They were interpolated to 4×4×4 wavevectors, with the long-ranged forces of the Born charges. A mode's diffusivity sums its couplings to the others by the heat flux, and we gave that sum's delta function a Gaussian's standard deviation of 0.52 meV, which is four spacings of the lower half of the modes. The modes have Bose–Einstein statistics, and the structure is frozen at every temperature. Anharmonicity, the long free paths of sound waves, any electrons' heat and a film's interfaces are left out.", "known_error": "It usually reads low, and it failed its check on changes. For about 35 chalcogenide glasses and films at room temperature, it gave a median of about 0.75 of the measured value, and 0.6 to 1.15 for eight in ten. Most bulk selenides read about 0.7, as did Ge₂Sb₂Te₅, the best-measured film, while one laboratory's films and two Te-rich glasses mostly read high. It followed the changes among bulk Ge–Ga–Se glasses, but among like tellurides it did worse than assuming none. Other temperatures are unchecked, and many such glasses soften or crystallise below 600 K.", "at_300_k_w_per_m_k": 0.253, "along_x_y_and_z_at_300_k_w_per_m_k": [0.266, 0.258, 0.235], "by_temperature_w_per_m_k": {"100 K": 0.216, "150 K": 0.237, "200 K": 0.246, "250 K": 0.25, "300 K": 0.253, "400 K": 0.256, "500 K": 0.257, "600 K": 0.258}}, "dielectric_response": {"method": "Perturbation theory in r²SCAN+rVV10 by our DFT code, on one shifted k-point, with the ions' part from the harmonic modes at Γ. One soft mode can dominate that part in a cell.", "known_error": "These weren't checked against measurements, and defect levels in a quenched cell's gap can inflate them. In 99 chalcogenide cells the electronic constant was a median 6% above that of a method in VASP, and the static one 9%. In this cell, the program warned that the k-points may be too few for this response.", "electronic_dielectric_constant": 11.2, "static_dielectric_constant": 16.6, "mean_born_charges_e": {"As": -0.57, "Ga": 2.52, "Ge": 1.84, "Se": -2.09}}, "run_times": ["r²SCAN+rVV10 relaxation, perturbation theory with a field and Allen–Feldman sums in our DFT code (100 atoms): 2,842 s on 16 vCPUs (AMD EPYC)."]}